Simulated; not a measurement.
{"formula": "FeSO4", "space_group": "Cmcm", "property": "refractive index and optical absorption", "method": {"name": "r²SCAN+U by independent particles, moved to HSE06's gap, without excitons, local fields, phonons or spin–orbit coupling", "program": "dft", "known_error": "We have no test on magnets, and in our tests on 54 other crystals with direct gaps over 1.2 eV, it missed the refractive index measured below the gap by 3% on average."}, "notes": ["In a magnet one shift for all transitions is crude, and those within an ion's own shell, which colour many such crystals, are missing.", "The onsets share the error of HSE06's gap. In our tests on 44 magnetic insulators of 3d metals, HSE06 missed the measured gap, mostly an edge of absorption, by 0.7 eV on average, and was usually too wide.", "The remaining notes are on the crystal's structure and ground state.", "In our tests on oxides, the gap in r²SCAN with a U missed measured ones by 0.5 eV on average, and was about as often too wide as too narrow.", "r²SCAN+U can choose the wrong magnetic order, or give one to a crystal that really has none."], "values": {"refractive_index_at_long_wavelengths": 1.71, "electronic_permittivity": 2.94, "refractive_index_at_589_nm": 1.73, "refractive_index_at_589_nm_by_polarisation": {"along a": 1.72, "along b": 1.74, "along c": 1.74}, "birefringence_at_long_wavelengths": 0.02, "birefringence_at_589_nm": 0.021, "abbe_number": 55, "onset_of_direct_absorption_at_1_per_μm_eV": 4.28, "onset_above_band_gap_eV": 0.34, "onset_of_direct_absorption_at_10_per_μm_eV": 6.11, "direct_absorption_at_589_nm_per_μm": 0, "efficiency_of_an_ideal_solar_cell_0.5_μm_thick_by_direct_absorption_percent": 0.0}, "structure": {"cell": {"a": 5.274, "b": 8.01, "c": 6.607}, "sites": [["Fe", "4a", 0, 0, 0], ["S", "4c", 0, 0.3491, 0.25], ["O", "8f", 0, 0.2484, 0.0651], ["O", "8g", 0.2312, 0.4574, 0.25]], "relaxed_in": "r²SCAN+U (U = 2.5 eV on Fe)", "starting_structure": "a calculated one from the Materials Project"}, "ground_state": {"method": "r²SCAN+U", "program": "dft", "energy_above_hull_meV_per_atom": 0, "magnetic_order": "antiferromagnetic"}, "notes_on_the_results": {"notes": ["Every transition is moved up by 0.66 eV, which makes the least direct gap 3.95 eV, as in HSE06. That is also its band gap, to within 0.02 eV.", "The transition across r²SCAN+U's least direct gap is forbidden or nearly so: its Kane energy 2|p|²/m is under 0.01 eV. No transition at that point up to 3.0 eV higher has a mean Kane energy of 1 eV.", "Direct absorption that is under 1 per μm, but can still matter in a thick piece, begins at the least direct gap of 3.95 eV.", "Some polarisation reaches 1 per μm at 4.23 eV, and each has done so by 5.39 eV. But they don't all reach it at once until 5.74 eV. By axis, it is first reached at 5.07 eV along a, 5.39 eV along b and 4.23 eV along c.", "Up to 11 eV, the mean ε₂, smoothed, has a peak of 1.0 at 6.3 eV."]}, "run_times": {"this_property": ["HSE06 single point with band energies (24 atoms, 24 k-points, bands at 1 k-point, spin-polarised): 4.2 min on 16 vCPUs (AMD EPYC).", "r²SCAN+U single point with independent-particle optics, 2 runs (24 atoms, 144 k-points, spin-polarised): 27 s (1 k-point for the optics, 56 empty bands) and 9.5 min (84 empty bands) on 16 vCPUs (AMD EPYC).", "Together these used 3.8 vCPU-hours."]}}